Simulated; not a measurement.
{"step": "NHN* → N2* + H*", "face": "Mo(110)", "about": "Part of a network of reactions for the thermal atomic layer deposition of Mo on itself. The slab was cut from the crystal at rev-vdW-DF2's lattice (a = 3.149 Å), and is 6.7 Å thick, with its lowest 50% of atoms held. In rev-vdW-DF2's tests of this slab with Cl, CO and an adatom, a finer k-mesh than the energies' moved an energy of adsorption by up to 0.03 eV (1.5%), a wider cell (where the site was the same) by 0.02 eV (0.8%), and more held layers by 0.02 eV (0.9%), where the percentages are of those energies' mean size. ", "method": "Plane-wave PAW DFT in our DFT code. rev-vdW-DF2 made the structures and vibrations, from starts that learned potentials proposed, and r²SCAN+rVV10, optB88-vdW and RPBE are single points on those structures. optB88-vdW is close kin to rev-vdW-DF2, so their agreement shows little, and RPBE has no dispersion, so it binds large fragments too weakly. A star marks what is adsorbed. Each fragment is alone in its cell on a clean face, where a film that grows is crowded and rough. Energies are electronic, with no zero-point energy unless they say so. The slab is Mo64, with its lowest 32 atoms held, in a cell of 1.12 nm² by 22.5 Å, with a dipole correction. Its k-mesh is 2×2 shifted for structures and 3×3 for energies, which are extrapolated from a Gaussian smearing of 0.2 eV. Each energy had a search for lower electronic states. rev-vdW-DF2's also tested for a magnet, and the other methods have spin only where it found one. Wavenumbers are with the slab held still, so by the reduced mass the stretch of a bond to one of its atoms is too low, by up to about half where that atom is much the lighter. Reactants and products are each at their lowest found, and apart, from runs that aren't among those timed here. Atoms count as bonded within 1.22 times the sum of their covalent radii plus 0.1 Å, and hollows of different stacking aren't told apart.", "search": "The learned potential PET-MAD began 18 scans and 40 guesses with the bonds half made, and refined the lowest, which it also tried at 24 other places. Another learned potential climbed from 32 copies of the lowest tops. DFT tried 2 of the lowest paths, and a lower one may exist. Moves between sites and conformers are taken to be faster than the step. One calculator jumped between all these structures, which is the likely cause of any warning on its trajectory's energy.", "known_errors": ["Against 15 barriers of small molecules on Ru, Rh, Ir and NiAl, derived from measurements (three are those of functionals that match molecular beams, one of them RPBE), the mean absolute error was 0.41 eV (46% of the mean size) in rev-vdW-DF2, 0.50 (55%) in r²SCAN+rVV10, 0.35 (39%) in optB88-vdW and 0.16 (18%) in RPBE. On average rev-vdW-DF2 put the 7 from the gas 0.56 eV (77%) too low, the 5 splittings on the surface 0.29 eV (31%) too low and the 3 recombinations 0.28 eV (22%) too high. In rev-vdW-DF2, 29 differences between them of over 0.2 eV (0.87 on average) were 58% off, and 86% had the right sign. So rev-vdW-DF2 missed our pass mark (0.2 eV and 25%, with differences under 50% off and 85% right in sign). RPBE met it. Trends between faces are barely tested. No measured case had a halogen, a precursor or a large ligand, or was on Mo or a silicide.", "A random 162 steps were searched again on PET-MAD alone, about three times as hard and from another seed. In rev-vdW-DF2 its top was over 0.1 eV lower (about 14% of a typical barrier) in 24, and that much higher in 11. Only 10 of the lower ones were converged saddles that lead to the products, and those were at most 0.5 eV lower.", "As a test of the program alone, VASP made r²SCAN+rVV10 single points on the same structures for 1099 steps of smaller fragments without spin. Its barriers differed from our DFT code's by a mean 0.004 eV (0.6% of their mean size), and by at most 0.03."], "outcome": "The top is a saddle that was converged on DFT's forces, with a negative curvature along its mode. DFT relaxations from its two sides gave the structures before and after it. Those could stop at 0.05 eV/Å, so either may be a shelf and no true minimum.", "top_above_the_reactants_eV": {"rev-vdW-DF2": 1.16, "r²SCAN+rVV10": 1.22, "optB88-vdW": 1.22, "RPBE": 1.18, "range": "0.06 eV, 5% of their mean size (0.06 eV without RPBE)"}, "reaction_energy_eV": {"rev-vdW-DF2": -0.38, "r²SCAN+rVV10": -0.46, "optB88-vdW": -0.33, "RPBE": -0.35, "range": "0.13 eV, 34% of their mean size (0.13 eV without RPBE)", "signs": "agree"}, "rates": {"about": "By transition-state theory, at kT/h over the highest in free energy of the top and the two sides, with no tunnelling, diffusion or count of equivalent paths. Where two fragments meet, a constant is per site, and is to be multiplied by both coverages. The adsorbate's atoms vibrate harmonically on a rigid slab, with imaginary modes and those under 50 cm⁻¹ raised to that, which understates the entropy of what is loosely bound.", "°C": [200, 300, 400], "forward": {"rev-vdW-DF2_zero_point_change_to_the_top_eV": -0.19, "rev-vdW-DF2_prefactor_over_the_top_at_300_°C_per_s": "1.2e+13", "log10_rate_constant_per_s": {"rev-vdW-DF2": [2.6, 4.5, 5.8], "r²SCAN+rVV10": [2.0, 4.0, 5.4], "optB88-vdW": [2.1, 4.0, 5.4], "RPBE": [2.4, 4.3, 5.7], "range": [0.6, 0.5, 0.4], "range_without_RPBE": [0.6, 0.5, 0.4]}}, "backward": {"rev-vdW-DF2_zero_point_change_to_the_top_eV": -0.04, "rev-vdW-DF2_prefactor_over_the_top_at_300_°C_per_s": "9.2e+12", "log10_rate_constant_per_s": {"rev-vdW-DF2": [-3.1, -0.2, 1.8], "r²SCAN+rVV10": [-4.6, -1.5, 0.7], "optB88-vdW": [-3.2, -0.3, 1.7], "RPBE": [-3.0, -0.2, 1.8], "range": [1.6, 1.3, 1.1], "range_without_RPBE": [1.5, 1.3, 1.1]}}}, "in_rev-vdW-DF2": {"apart": {"NHN*": "N to 3 Mo; N to 2 Mo", "H*": "H to 3 Mo", "N2*": "N to 3 Mo (×2)"}, "along_the_path": {"before": {"eV_against_the_top_on_the_structures_mesh": -1.1, "parting_N2–H3_Å": 1.03, "bonded": "N to 3 Mo; N to 2 Mo"}, "top": {"eV_against_the_top_on_the_structures_mesh": 0.0, "parting_N2–H3_Å": 1.43, "bonded": "N to 3 Mo (×2); H to 1 Mo"}, "after": {"eV_against_the_top_on_the_structures_mesh": -1.53, "parting_N2–H3_Å": 3.24, "bonded": "N to 3 Mo (×2); H to 3 Mo"}}, "at_the_top": {"bonds_to_the_slab_Å": {"N1–Mo(s)": [2.08, 2.09, 2.25], "N2–Mo(s)": [2.16, 2.17, 2.62], "H3–Mo(s)": [1.86]}, "own_bonds_Å": {"N1–N2": 1.35}, "bader_charge_e": -1.39, "bader_charges_e": {"N1": -0.78, "N2": -0.59, "H3": -0.01}, "work_function_eV": {"clean": 4.84, "with_it": 4.91}, "d_band_centre_of_the_bonded_atoms_when_clean_eV": -0.21, "largest_move_of_a_slab_atom_Å": 0.15, "wavenumbers_cm-1": "1277i 239 313 375 402 403 638 981 1453", "structure_Å": "N1 0.00 0.00 1.27; N2 -0.78 1.07 1.54; H3 -0.08 2.31 1.68; Mo(s) -1.34 -0.99 0.02; Mo(s) 1.46 -0.91 0.11; Mo(s) 0.60 1.77 0.03; Mo(s) -2.25 1.65 0.05"}}, "run_times": ["a search for a fragment's poses with the learned potential PET-MAD (67 atoms): 155 s on 16 vCPUs (AMD EPYC).", "a search for a step's saddles with the learned potential PET-MAD (67 atoms): 604 s on 16 vCPUs (AMD EPYC).", "rev-vdW-DF2 search for a saddle and its ends in our DFT code, with the learned potential PET-MAD choosing the steps (67 atoms): 597 s on 16 vCPUs (AMD EPYC).", "rev-vdW-DF2 relaxation of a slab in our DFT code (64 atoms): 29 s on 16 vCPUs (AMD EPYC).", "rev-vdW-DF2 single point on a slab in our DFT code, with a search for lower electronic states, 3 runs (64 to 67 atoms): 19 to 292 s each on 16 vCPUs (AMD EPYC).", "r²SCAN+rVV10 single point on a slab in our DFT code, with a search for lower electronic states, 2 runs (64 to 67 atoms): 123 to 153 s each on 16 vCPUs (AMD EPYC).", "optB88-vdW single point on a slab in our DFT code, with a search for lower electronic states, 2 runs (64 to 67 atoms): 37 to 52 s each on 16 vCPUs (AMD EPYC).", "RPBE single point on a slab in our DFT code, with a search for lower electronic states, 2 runs (64 to 67 atoms): 32 to 47 s each on 16 vCPUs (AMD EPYC).", "searches for saddles and their ends with a learned potential, and not DFT (67 atoms): 17 s on one shared H100.", "rev-vdW-DF2 force constants of an adsorbate by finite differences in our DFT code (67 atoms): 362 s on 16 vCPUs (AMD EPYC)."]}